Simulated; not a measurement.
{"formula": "C6H9NO7S", "space_group": "P-1", "property": "spin–orbit splittings at the band edges", "method": {"name": "r²SCAN with spin–orbit coupling", "program": "dft", "known_error": "In our tests on 11 semiconductors with no atom heavier than tellurium, r²SCAN's split-off energies were typically 5% under the measured ones (in Carrier and Wei, arXiv:cond-mat/0403409), while its gaps are usually too narrow, and its spin splittings have had only one test against measurement (Sakano et al., arXiv:1205.3005)."}, "notes": ["The bands, and so the gap, were made self-consistent with spin–orbit coupling, with no atom moved.", "The crystal has an inversion, which with time reversal keeps every level twofold, so no band's spins are split.", "Coordinates of k are in the reciprocal axes of the conventional cell.", "The remaining notes are on the crystal's structure and ground state.", "In a crystal of molecules, the gap in r²SCAN+rVV10 was typically 35 to 45% narrower than by G₀W₀ in our tests."], "caution": "The crystal's structure or ground state is in some doubt; see the notes after the results.", "values": {"r²SCAN_gap_without_the_coupling_eV": 3.24, "r²SCAN_gap_with_the_coupling_eV": 3.24, "valence_top_at": "Γ", "conduction_bottom_at": "zone-boundary point k = (0.5, 0, −0.5)", "valence_spin_splitting_meV": 0, "valence_spin_splitting_coefficient_α_eV_Å": 0, "conduction_spin_splitting_meV": 0, "conduction_spin_splitting_coefficient_α_eV_Å": 0}, "structure": {"cell": {"a": 7.646, "b": 7.763, "c": 9.204, "alpha": 89.65, "beta": 92.64, "gamma": 117.61}, "sites": [["C", "2i", 0.0353, 0.2738, 0.2093], ["C", "2i", 0.0213, 0.2585, 0.9073], ["C", "2i", 0.1502, 0.7836, 0.0228], ["C", "2i", 0.1392, 0.7768, 0.872], ["C", "2i", 0.2063, 0.32, 0.1366], ["C", "2i", 0.1998, 0.3106, 0.9856], ["H", "2i", 0.0366, 0.2772, 0.3265], ["H", "2i", 0.2889, 0.8258, 0.083], ["H", "2i", 0.2329, 0.1559, 0.5384], ["H", "2i", 0.2611, 0.5458, 0.5222], ["H", "2i", 0.2911, 0.698, 0.4004], ["H", "2i", 0.2952, 0.0639, 0.4066], ["H", "2i", 0.3433, 0.3593, 0.1987], ["H", "2i", 0.332, 0.3415, 0.9287], ["H", "2i", 0.4804, 0.2736, 0.5008], ["O", "2i", 0.1033, 0.1244, 0.6774], ["O", "2i", 0.1226, 0.4471, 0.6666], ["O", "2i", 0.1976, 0.8409, 0.3309], ["O", "2i", 0.3473, 0.6163, 0.4429], ["O", "2i", 0.3224, 0.1877, 0.4557], ["O", "2i", 0.3272, 0.8765, 0.6698], ["O", "2i", 0.4579, 0.8198, 0.8662], ["N", "2i", 0.3206, 0.8278, 0.7971], ["S", "2i", 0.0136, 0.2474, 0.7153]], "relaxed_in": "r²SCAN+rVV10", "starting_structure": "a measured one from the Crystallography Open Database"}, "ground_state": {"method": "r²SCAN+rVV10", "program": "dft", "energy_above_hull_meV_per_atom": 294, "magnetic_order": "none"}, "notes_on_the_results": {"notes": ["Without the coupling, neither edge is a threefold level that lies clear of the other bands, so no split-off energy is given.", "The remaining notes are on the crystal's structure and ground state.", "The crystal's relaxation moved far from the starting structure.", "Its volume ends 6% smaller than in the measured structure from which it began. The calculation leaves out thermal and zero-point expansion."]}, "run_times": {"this_property": ["r²SCAN single point, 2 runs (48 atoms): 6 s (3×3×3 k-mesh) and 13 s (80 k-points) on 16 vCPUs (AMD EPYC).", "r²SCAN single point with band energies, 2 runs (48 atoms, 3×3×3 k-mesh): 12 s (bands at 38 k-points) and 27 s (bands at 91 k-points) on 16 vCPUs (AMD EPYC).", "r²SCAN+SOC single point with band energies (48 atoms, 3×3×3 k-mesh, with a search for the band edges over many further k-points): 29 s on 16 vCPUs (AMD EPYC).", "Together these used 23 vCPU-minutes."]}}